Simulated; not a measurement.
{"stack_from_the_bottom_up": "Ir(001) | about 7.5 C atoms per nm² | Ir(001)", "subject": "The electrical resistance and the adhesion of a join that holds foreign atoms, such as an etch, a precursor or the air leaves, as at the floor of a via in a chip's wiring.", "series": ["Conductors on both sides of about 7.5 C atoms per nm² (what changes is the conductor)", "About 7.5 foreign atoms per nm² between two crystals of Ir(001) (what changes is their element)"], "method": {"structure": "Plane-wave PAW r²SCAN in our DFT code, at 0 K, with a smooth cutoff centred on 570 eV and no spin–orbit coupling. The slab has 82 atoms and 59 Å², with vacuum beyond it and a dipole correction. Its crystals share one plane lattice, at which each bulk was relaxed along the normal. Each lead's outer planes keep that bulk's spacing, and the upper ones move as one block. The rest was relaxed with 16 k-points in the plane and 0.2 eV of Gaussian smearing, without spin.", "search": "The learned potentials PET-MAD-XS and PET-MAD proposed forms, in 1,530 relaxations and short anneals. Those varied each crystal's translation and twin, the foreign atoms' places, and the number of each lead's atoms at its face (by whole formula units), which come from or go to its bulk. 2 of 4 independent searches ended within 0.01 J/m² of PET-MAD's lowest. r²SCAN relaxed 14 forms, and the lowest that kept both leads' crystals whole is given, whose start PET-MAD had put 0.02 J/m² over its own. The faces, their orientation and the repeat were chosen, and the foreign atoms were kept at the join and from forming a gas's molecules, so their loss wasn't tried.", "resistance": "Landauer transmission at zero bias between two semi-infinite perfect crystals, from plane-wave PAW DFT in our DFT code, in r²SCAN, PBEsol, LAK (the meta-GGA of Lebeda, Aschebrock and Kümmel) and PBEsol+SOC (with spin–orbit coupling), all on one structure. The junction's potential comes from a slab of 178 atoms, with about 15 Å or more of each crystal, k-points that span 38 Å or more, a Gaussian smearing of 0.1 eV and no search for lower electronic states. Each crystal's potential comes from a bulk run of its own. The plane waves fade out smoothly around 570 eV in r²SCAN, 390 eV in PBEsol, 570 eV in LAK and 390 eV in PBEsol+SOC. The conductance per area, G, is averaged over the electrons' energies at 300 K, with the atoms at rest, and is summed over 74 inequivalent k-points in r²SCAN, on a fixed mesh of 12×12. With G₁ and G₂ the perfect crystals' ballistic conductances, the specific resistance is 1/G − (1/G₁ + 1/G₂)/2, a formula that takes the arriving electrons' directions to be randomised. 1 fΩ m² is 10⁻¹⁵ Ω m².", "adhesion": "The work of separation is the least that was found for a cut at the join, with the foreign atoms free to take any place on either face, so a fast crack may need more. The leads' atoms only relax after each such move, though that can rebuild a face. None comes from or goes to the bulk on parting, so the faces keep any vacancies of the join. The potentials relaxed 1,224 partings, and r²SCAN their best 6. Those came from two independent searches, whose works agreed within 0.01 J/m². They tried other places for the foreign atoms only in cuts that ran among them or within about a plane of the nearest, though then from any depth, and only relaxed the other cuts. Each half keeps the stack's plane lattice, and was shaken and relaxed by r²SCAN, with no other search for reconstructions. The energies are single points with 30 k-points and 0.15 eV of smearing, extrapolated to none, each with a search for lower electronic states, which tries other magnetic orders in r²SCAN only. PBEsol and RPBE use r²SCAN's structures, scaled evenly to their own mean volume of the two leads."}, "checks_and_errors": {"resistance": "This method missed its lab check. On sharp joins of 27 pairs of elemental metals, the main method differed from the resistances measured in cold, mostly sputtered multilayers by a factor of 1.8 on average, with 16 too high, and several off by over threefold. A magnet counted by a quarter of the sum of its two spins' resistances. Without the 4 pairs that mix most in those samples the mean factor was 1.6. Where two pairs' measurements differ by over 75%, it ordered them rightly 83% of the time. Through a layer of h-BN it was many orders of magnitude under the one measurement, whose transferred sheet may not have been in clean contact. We found no usable measurement for a conducting liner, a residue or a compound's join. As a second code, SIESTA with TBtrans repeated 88 of our smaller junctions in PBEsol, on the same structures and by the same formula. Of those, 53 had a liner or residue, and 81 were drawn at random. It gave no result on 2 more. It hadn't finished 2 more. Our DFT code's whole resistance differed from SIESTA's by a median 1.9%, and by at most 17%.", "adhesion": "Works of adhesion missed our lab check, on 12 similar pairs, nearly all with Cu. Clean cells at 0 K differed from the measurements, most of which were made hot, by 99% of their size on average (10 too high).", "our_tests_of_these_stacks": "In 12 stacks, longer leads with refined k-points moved the resistance by under 4%, but by 9% through graphene. In eight, denser k-points moved the work by under 1%. The structure is far less sure. Nearly tied forms have differed twofold in resistance. In ten such joins a repeat of 1.6 to 2 times the area, with nearly the same amount, changed the resistance by a median 11% and by up to 33%. It changed the work by a median 11% and by up to 43%, except that the weakest join's doubled. Those changes include any misses of the searches. In 12 drawn at random, a search of twice the effort from another seed ended over 0.01 J/m² lower twice and higher twice, by up to 0.09 J/m² (about 4% of a typical work). ", "limits": "A join with foreign atoms is in the lowest form that was found with the conductors' faces free to rearrange, and not as a process would leave it. Leads of one conductor are aligned or twinned, so their clean join has no ordinary grain boundary and little or no resistance, whereas two conductors' has its own. The repeat is too small for wide islands. Semilocal functionals can make an oxide or a halide conduct too well."}, "layers_in_r²SCAN": {"lower Ir": {"crystal": "fcc", "surface_cells": 8, "principal_strains_in_the_plane_percent": [0.0, 0.0], "strain_along_the_normal_percent": 0.0}, "C": {"atoms": {"C": 4}, "atoms_per_nm2": 6.8, "range_of_their_heights_A": 1.0}, "upper Ir": {"crystal": "fcc", "surface_cells": 8, "principal_strains_in_the_plane_percent": [0.0, 0.0], "strain_along_the_normal_percent": 0.0, "least_angle_between_its_closest_rows_and_those_of_the_crystal_below_deg": 0}, "the_conductor's_atoms_at_the_join_beyond_two_perfect_faces": -2}, "resistance": {"by_method": {"r²SCAN": {"specific_resistance_fOhm_m2": 0.265, "conductance_per_fOhm_m2": 1.315, "perfect_crystal's_ballistic_conductance_per_fOhm_m2": 2.02, "percent_of_channels_reflected": 34.8, "change_in_the_resistance_on_every_other_k_point_percent": -1.3}, "PBEsol": {"specific_resistance_fOhm_m2": 0.263, "conductance_per_fOhm_m2": 1.328, "perfect_crystal's_ballistic_conductance_per_fOhm_m2": 2.04, "percent_of_channels_reflected": 34.9, "change_in_the_resistance_on_every_other_k_point_percent": -2.0}, "LAK": {"specific_resistance_fOhm_m2": 0.271, "conductance_per_fOhm_m2": 1.289, "perfect_crystal's_ballistic_conductance_per_fOhm_m2": 1.98, "percent_of_channels_reflected": 35.0, "change_in_the_resistance_on_every_other_k_point_percent": 0.1}, "PBEsol+SOC": {"specific_resistance_fOhm_m2": 0.294, "conductance_per_fOhm_m2": 1.235, "perfect_crystal's_ballistic_conductance_per_fOhm_m2": 1.94, "percent_of_channels_reflected": 36.3, "change_in_the_resistance_on_every_other_k_point_percent": 0.2}}, "range_across_methods_as_percent_of_their_mean": 11.4, "what_it_adds_to_a_via_of_10_by_10_nm_in_r²SCAN_ohm": 2.65}, "adhesion": {"the weakest cut": {"work_of_separation_J_m2": {"r²SCAN": 4.4, "PBEsol": 4.79, "RPBE": 3.52}, "C_atoms_on_each_half": {"lower": 3, "upper": 1}, "outer_layers_of_each_relaxed_half_ending_at_its_face": {"lower": "8 Ir / 8 Ir / 3 C", "upper": "8 Ir / 8 Ir / 6 Ir + 1 C"}, "work_functions_of_the_parted_faces_in_r²SCAN_eV": {"lower half": 5.63, "upper half": 5.49}}}, "the_last_work_in_two_codes_by_r²SCAN_on_the_relaxation's_k_points_J_m2": {"VASP": 4.4, "our DFT code": 4.39}, "other_low_forms": [{"r²SCAN_energy_over_the_given_form_J_m2": 0.062, "r²SCAN_specific_resistance_fOhm_m2": 0.391}, {"r²SCAN_energy_over_the_given_form_J_m2": 0.084, "r²SCAN_specific_resistance_fOhm_m2": 0.342}], "with_copper_for_comparison": {"Cu(111) | about 7.5 C atoms per nm² | Cu(111)": {"specific_resistance_fOhm_m2": {"r²SCAN": 0.567, "PBEsol": 0.557, "LAK": 0.581}, "work_of_separation_J_m2": {"r²SCAN": 2.4, "PBEsol": 2.69, "RPBE": 1.56}}}, "bonds_and_charges_in_r²SCAN": {"C": {"its_atoms": {"C": {"atoms": 4, "mean_bader_charge_e": -0.28}}, "their_neighbours": {"C-C": {"shortest_A": 1.46, "within_1.82_A": {"for_each_atom": 1.5, "mean_A": 1.48}}, "C-Ir": {"shortest_A": 2.05, "within_2.6_A": {"for_each_atom": 3.0, "mean_A": 2.13}}}, "the_leads'_atoms_within_its_range_of_heights": {"Ir": {"atoms": 6, "mean_bader_charge_e": 0.06}}, "the_leads'_atoms_that_it_touches_beyond_that_range": {"Ir": {"atoms": 8, "mean_bader_charge_e": 0.1}}}, "the leads' deeper relaxed planes": {"lower Ir": {"Ir": {"atoms": 12, "mean_bader_charge_e": -0.01}}, "upper Ir": {"Ir": {"atoms": 16, "mean_bader_charge_e": 0.0}}}, "net_bader_charge_e_per_nm2": {"C": -1.9}}, "notes": ["From the bottom up, the repeat's layers of atoms around the C are 8 Ir / 8 Ir / 6 Ir + 4 C (over 1.0 Å) / 8 Ir / 8 Ir, with 1.9, 1.9, 1.9 and 1.9 Å between their mean heights. Those foreign atoms have 3 bonds to each other. The plane there that the fewest bonds between the leads' atoms cross has 75% as many as in the lower crystal, counting a bond as fading from 2.8 to 3.13 Å."], "structure": {"about": "The relaxed slab. Its first 16 atoms and its next 16 are perfect crystal, which the lower and the upper lead continue.", "cell_A": [[7.69, 0.0, 0.0], [0.0, 7.69, 0.0], [0.0, 0.0, 31.0]], "atoms_A": [["Ir", 0.0, 0.0, 8.422], ["Ir", 1.922, 1.922, 8.422], ["Ir", 3.845, 3.845, 8.422], ["Ir", 5.767, 5.767, 8.422], ["Ir", 1.922, 5.767, 8.422], ["Ir", 3.845, 0.0, 8.422], ["Ir", 5.767, 1.922, 8.422], ["Ir", 0.0, 3.845, 8.422], ["Ir", 5.767, 0.0, 6.5], ["Ir", 0.0, 1.922, 6.5], ["Ir", 1.922, 3.845, 6.5], ["Ir", 3.845, 5.767, 6.5], ["Ir", 0.0, 5.767, 6.5], ["Ir", 1.922, 0.0, 6.5], ["Ir", 3.845, 1.922, 6.5], ["Ir", 5.767, 3.845, 6.5], ["Ir", 5.676, 3.871, 21.91], ["Ir", 3.753, 1.948, 21.91], ["Ir", 1.831, 0.026, 21.91], ["Ir", 7.598, 5.793, 21.91], ["Ir", 3.753, 5.793, 21.91], ["Ir", 1.831, 3.871, 21.91], ["Ir", 7.598, 1.948, 21.91], ["Ir", 5.676, 0.026, 21.91], ["Ir", 3.753, 3.871, 23.832], ["Ir", 1.831, 1.948, 23.832], ["Ir", 7.598, 0.026, 23.832], ["Ir", 5.676, 5.793, 23.832], ["Ir", 1.831, 5.793, 23.832], ["Ir", 7.598, 3.871, 23.832], ["Ir", 5.676, 1.948, 23.832], ["Ir", 3.753, 0.026, 23.832], ["Ir", 7.646, 1.985, 14.193], ["Ir", 1.79, 3.898, 14.2], ["Ir", 3.816, 5.745, 14.21], ["Ir", 1.856, 0.045, 14.202], ["Ir", 3.887, 1.892, 14.213], ["Ir", 5.72, 3.808, 14.218], ["Ir", 3.961, 7.67, 12.362], ["Ir", 5.769, 1.952, 12.25], ["Ir", 7.681, 3.783, 12.224], ["Ir", 1.89, 5.775, 12.294], ["Ir", 5.819, 5.675, 12.277], ["Ir", 0.004, 0.05, 12.237], ["Ir", 1.916, 1.925, 12.279], ["Ir", 3.829, 3.848, 12.288], ["Ir", 1.94, 7.682, 10.333], ["Ir", 3.837, 1.909, 10.357], ["Ir", 5.757, 3.837, 10.317], ["Ir", 0.002, 5.762, 10.329], ["Ir", 3.854, 5.78, 10.334], ["Ir", 5.763, 0.006, 10.343], ["Ir", 0.004, 1.932, 10.309], ["Ir", 1.932, 3.856, 10.346], ["Ir", 3.759, 3.865, 16.131], ["Ir", 1.847, 1.942, 16.122], ["Ir", 7.547, 0.117, 16.134], ["Ir", 5.672, 5.743, 16.171], ["Ir", 1.717, 5.81, 16.05], ["Ir", 7.594, 3.844, 16.162], ["Ir", 5.686, 2.006, 16.19], ["Ir", 3.784, 0.016, 16.116], ["Ir", 1.839, 3.884, 18.038], ["Ir", 7.611, 1.959, 18.08], ["Ir", 5.673, 0.03, 18.066], ["Ir", 3.735, 5.8, 18.063], ["Ir", 7.598, 5.787, 18.051], ["Ir", 5.668, 3.855, 18.09], ["Ir", 3.743, 1.936, 18.052], ["Ir", 1.819, 0.015, 18.064], ["Ir", 7.601, 3.872, 19.992], ["Ir", 5.675, 1.937, 20.006], ["Ir", 3.753, 0.023, 19.995], ["Ir", 1.835, 5.796, 19.983], ["Ir", 5.671, 5.781, 19.982], ["Ir", 3.746, 3.869, 19.999], ["Ir", 1.837, 1.951, 19.999], ["Ir", 7.598, 0.033, 19.988], ["C", 0.777, 5.924, 14.061], ["C", 7.095, 6.407, 13.704], ["C", 4.898, 7.558, 14.345], ["C", 6.27, 7.077, 14.703]]}, "run_times": ["r²SCAN relaxation of a bulk crystal, in our DFT code (1 atoms): 8 s on 8 vCPUs (AMD EPYC).", "r²SCAN relaxation of the bulk crystals on their common plane lattice, in our DFT code (1 atoms): 7 s on 16 vCPUs (AMD EPYC).", "search for the stack's forms with the learned potentials PET-MAD-XS and PET-MAD, 4 runs (82 to 84 atoms): 1,389 to 2,345 s each on 16 vCPUs (AMD EPYC, Intel Xeon).", "r²SCAN relaxation of the stack, in our DFT code, 14 runs (81 to 84 atoms): 176 to 1,016 s each on 16 vCPUs (AMD EPYC, Intel Xeon, Intel Xeon Platinum 8488C).", "r²SCAN single point of a strained bulk crystal, in our DFT code (1 atoms): 21 s on 16 vCPUs (Intel Xeon).", "r²SCAN single point, in our DFT code, 5 runs (35 to 82 atoms): 770 to 7,693 s each on 16 vCPUs (AMD EPYC, Intel Xeon).", "search for the weakest cut with the learned potentials PET-MAD-XS and PET-MAD, 2 runs (82 atoms): 307 to 350 s each on 16 vCPUs (AMD EPYC).", "r²SCAN relaxation of one of the parted halves, in our DFT code, 12 runs (34 to 48 atoms): 96 to 301 s each on 16 vCPUs (AMD EPYC, Intel Xeon, Intel Xeon 6975P-C).", "PBEsol relaxation of a bulk crystal, in our DFT code (1 atoms): 5 s on 16 vCPUs (AMD EPYC).", "PBEsol single point, in our DFT code, 3 runs (35 to 82 atoms): 172 to 833 s each on 16 vCPUs (AMD EPYC, Intel Xeon).", "RPBE relaxation of a bulk crystal, in our DFT code (1 atoms): 8 s on 16 vCPUs (AMD EPYC).", "RPBE single point, in our DFT code, 3 runs (35 to 82 atoms): 182 to 1,142 s each on 16 vCPUs (AMD EPYC, Intel Xeon, Intel Xeon 6975P-C).", "r²SCAN transmission in our DFT code, 3 runs (178 atoms): 86 to 90 s each on one H100.", "PBEsol transmission in our DFT code (178 atoms): 63 s on one H100.", "LAK transmission in our DFT code (178 atoms): 103 s on one H100.", "PBEsol+SOC transmission in our DFT code (178 atoms): 305 s on one H100."]}